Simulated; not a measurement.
{"material": "amorphous SiO₂/largely crystalline HfO₂ with an oxide layer of 75% Al and 25% Sn", "family": "dipole layers between amorphous silica and largely crystalline hafnia", "design": {"dopant": "Sn", "codopant": "Al", "share": 75}, "added_cations_1e14_per_cm2": {"Al": 5.44, "Sn": 1.81}, "method": "Learned potentials made this structure. NEP89 quenched the two films, and PET-MAD relaxed them, and then, with every mass set to 25 u, melted the middle of the stack at 5000 K, held it at 3200 K for 4.5 ps, cooled it to 1400 K in 9 ps and then to 100 K, and relaxed it. r²SCAN at 500 eV (PAW, Γ point, dipole correction) then relaxed it for up to 12 steps, towards 0.12 eV/Å. Atoms tagged 0 stayed where the potentials put them, and those tagged 2 moved as one body. The undoped stacks' and crystalline oxides' values were calculated beforehand in the DFT code, with the same PAW files. A threshold shift is the vacuum step of a blank, which is the same stack with a layer of HfO₂, less this stack's.", "check_against_measurements": "This method missed its check: for six elements, differences between mean shifts were 0.32 V off, where 0.25 was allowed and predicting no change gives 0.44. That supports a large change's direction, and not its size. The other quantities are unchecked. Measured with Al alone, in other stacks: +40 mV for each 10¹⁴/cm² (Suarez-Segovia et al., IEEE Electron Device Letters), and +0.12 V for 0.56 nm of its oxide (Zheng et al., IEEE Transactions on Electron Devices, 2022). No measured shift was compared for Sn.", "limits": "There is no silicon channel, gate metal or fixed charge, and the layer was put at the interface by hand. The potentials have no explicit long-range electrostatics. PET-MAD's energies favour large dipoles more than r²SCAN's do, so it probably exaggerates differences between layers. The slab's free faces can set its gap. The melt's height is fixed by an assumed volume for each oxide, which the added thickness mostly repeats.", "note": "This is one small glass. Its step scatters from glass to glass by 0.6 to 1.2 V, depending on the layer, so only the mean of many is a prediction. A state's shares are as the DFT code divides it among the atoms, and another division would give other shares.", "zero_of_the_shifts": "The blank only adds HfO₂ to HfO₂, which should shift nothing, yet its vacuum step lies 0.26 ± 0.05 V from that of the stack with no layer, for an unknown cause. So the zero of these shifts is unsure by about that much, and those from the blank were mostly more negative than the measured ones. This layer's mean shift is negative from the blank and positive from the stack with no layer, so the calculation doesn't show which way it moves a threshold.", "threshold_shift_of_all_cells_V": {"mean": -0.05, "standard_error": 0.076, "cells": 117, "mean_from_the_stack_with_no_layer": 0.253}, "r2SCAN": {"vacuum_step_hafnia_less_silica_eV": -1.178, "slab_gap_eV": 2.778, "highest_filled_state_shares": {"O": 0.95, "Si": 0.01, "Hf": 0.05, "Sn": 0.0, "Al": 0.0}, "lowest_empty_state_shares": {"O": 0.6, "Si": 0.06, "Hf": 0.0, "Sn": 0.33, "Al": 0.02}, "threshold_shift_V": -0.825, "largest_force_left_eV_per_angstrom": 0.09, "dopants": {"Al": {"effective_coordination_number": 4.09, "oxygen_bond_angstrom": 1.798, "share_of_its_oxygens_on_Si": 0.26, "share_of_its_oxygens_on_Hf": 0.63}, "Sn": {"effective_coordination_number": 3.93, "oxygen_bond_angstrom": 1.949, "share_of_its_oxygens_on_Si": 0.88, "share_of_its_oxygens_on_Hf": 0.0}}, "Si_O_Si_bridges": 40, "oxygens_on_one_Si": 16, "O_O_bonds": 0}, "structure_from_the_learned_potentials": {"cell_angstrom": [10.5, 10.5, 29.0], "elements": "O O Si O Si Si Si O O O O Si O O O O O O O Si O Si O Si O Si Si O O Si O Si O O O O O Si O O Si O Si Si O O Si O O O O Si Si O O O Si O Si O O O O O O O O Si O Si Si O Hf O O Hf O Hf O O Hf O Hf O O O O O Hf Hf O O Hf O O O O Hf O O Hf O O O O O O O Hf Hf O O O O Hf O Hf O Hf Hf O O Hf Hf Hf O O Hf O O Hf O Hf O O O O Hf O Hf O O O O O Sn O Al Al O O Al O O O O O O O Al Sn O Al O Al", "tags": "011100011011011010010101011011011011110001000101111110110001100010011101221111111222212112211211212112111122122121222221122211212222211122112121111111111111111111111", "positions_angstrom": [[1.367, 3.552, 9.075], [1.713, 4.095, 11.859], [6.853, 4.89, 9.587], [7.521, 4.962, 13.124], [2.68, 0.043, 7.28], [1.785, 3.06, 7.579], [7.221, 2.867, 5.964], [3.348, 0.437, 11.996], [8.774, 10.261, 10.921], [1.906, 1.447, 7.512], [6.911, 8.334, 11.173], [4.54, 9.94, 11.611], [5.672, 4.278, 8.667], [9.996, 6.498, 18.158], [5.076, 9.22, 13.066], [3.459, 10.0, 8.626], [4.346, 6.538, 12.363], [0.466, 3.497, 6.654], [2.461, 7.602, 8.606], [4.559, 5.287, 11.342], [6.526, 1.433, 5.563], [0.127, 9.978, 13.659], [8.234, 2.994, 7.316], [7.239, 9.803, 10.612], [9.153, 5.465, 6.586], [5.331, 10.212, 14.429], [8.058, 1.4, 13.941], [6.089, 9.77, 6.797], [5.891, 0.165, 11.049], [2.808, 0.972, 13.454], [8.081, 5.749, 8.904], [10.072, 9.255, 10.749], [6.576, 0.64, 14.05], [5.876, 3.805, 6.177], [3.263, 3.33, 18.458], [9.425, 7.761, 10.861], [5.946, 5.821, 10.622], [1.869, 4.559, 10.282], [10.291, 7.312, 7.899], [7.688, 7.738, 7.374], [4.943, 3.433, 7.488], [8.03, 2.337, 15.246], [8.811, 6.591, 7.707], [9.366, 3.856, 6.434], [3.839, 0.305, 6.132], [3.95, 8.697, 10.754], [5.399, 0.698, 6.529], [3.456, 4.971, 10.203], [9.567, 4.416, 11.679], [7.251, 7.392, 14.138], [1.343, 5.55, 16.27], [1.413, 4.648, 13.398], [8.103, 3.861, 12.07], [5.242, 8.067, 8.587], [7.368, 3.762, 10.611], [9.044, 8.692, 16.758], [3.756, 8.474, 9.158], [8.5, 3.417, 5.044], [6.584, 8.789, 7.964], [2.992, 2.548, 13.483], [0.481, 3.78, 14.337], [1.533, 9.385, 6.984], [3.312, 3.668, 7.277], [7.314, 9.8, 9.013], [0.849, 6.178, 13.195], [0.505, 9.265, 9.376], [5.182, 1.82, 7.719], [3.124, 2.202, 17.273], [8.08, 2.349, 12.633], [4.066, 3.705, 13.763], [1.046, 8.33, 8.162], [0.419, 9.538, 12.09], [8.523, 9.665, 22.421], [5.025, 0.6, 23.948], [2.452, 7.762, 15.838], [0.838, 0.035, 18.594], [1.644, 9.526, 20.336], [3.432, 5.264, 19.433], [10.094, 0.773, 17.353], [4.007, 8.941, 17.911], [10.4, 7.713, 19.678], [10.27, 5.533, 22.14], [1.518, 4.414, 22.425], [3.273, 0.277, 22.137], [3.271, 5.524, 22.13], [0.197, 8.729, 14.629], [10.273, 0.282, 22.129], [1.972, 6.76, 19.754], [0.226, 7.565, 16.287], [6.772, 7.0, 23.522], [1.52, 0.599, 23.95], [1.042, 8.605, 17.97], [5.244, 0.101, 18.364], [1.518, 3.041, 23.9], [4.745, 6.827, 15.622], [9.819, 3.78, 17.218], [5.017, 3.042, 23.903], [6.429, 2.746, 16.312], [3.27, 2.998, 21.943], [6.866, 0.972, 17.386], [6.761, 2.817, 19.839], [8.52, 5.852, 23.956], [3.962, 5.503, 17.446], [0.807, 1.773, 19.843], [6.751, 6.492, 18.089], [8.602, 4.032, 20.273], [10.271, 8.256, 21.943], [6.771, 8.254, 21.939], [6.632, 7.642, 19.77], [10.272, 7.003, 23.528], [5.022, 5.851, 23.945], [4.664, 6.864, 19.877], [10.273, 3.006, 21.942], [8.494, 7.23, 20.173], [3.273, 6.997, 23.518], [3.272, 8.25, 21.934], [10.273, 1.749, 23.523], [6.773, 0.281, 22.132], [6.773, 1.747, 23.527], [2.785, 2.297, 20.078], [5.402, 9.421, 15.799], [8.523, 0.599, 23.949], [1.522, 9.664, 22.421], [3.272, 1.747, 23.528], [8.586, 5.23, 17.533], [8.331, 1.551, 19.797], [8.521, 8.294, 23.895], [3.235, 8.359, 19.741], [5.021, 8.292, 23.892], [8.524, 3.041, 23.897], [5.021, 4.409, 22.424], [6.773, 5.529, 22.133], [8.522, 4.416, 22.427], [1.896, 4.128, 20.345], [2.957, 4.916, 14.195], [9.62, 9.613, 19.445], [1.524, 8.293, 23.894], [5.023, 9.663, 22.421], [4.855, 9.526, 20.295], [8.483, 10.194, 17.785], [1.524, 5.852, 23.951], [1.986, 2.682, 16.307], [6.767, 3.002, 21.946], [6.822, 9.324, 18.747], [4.982, 4.231, 20.339], [6.096, 7.367, 12.635], [1.001, 5.897, 10.087], [0.672, 3.891, 16.1], [7.804, 5.817, 14.66], [1.338, 0.552, 13.875], [6.91, 3.688, 18.041], [5.626, 5.93, 16.864], [5.094, 3.435, 14.923], [3.88, 0.411, 14.526], [9.18, 6.075, 15.723], [2.761, 0.906, 18.304], [5.074, 1.609, 19.702], [4.761, 4.014, 12.324], [4.609, 1.713, 16.861], [9.719, 2.583, 20.203], [10.284, 6.211, 11.561], [9.22, 0.296, 13.843], [4.043, 8.369, 16.233], [6.891, 4.985, 15.974], [2.994, 6.038, 15.866]]}, "structure_after_r2SCAN": {"cell_angstrom": [10.5, 10.5, 29.0], "elements": "O O Si O Si Si Si O O O O Si O O O O O O O Si O Si O Si O Si Si O O Si O Si O O O O O Si O O Si O Si Si O O Si O O O O Si Si O O O Si O Si O O O O O O O O Si O Si Si O Hf O O Hf O Hf O O Hf O Hf O O O O O Hf Hf O O Hf O O O O Hf O O Hf O O O O O O O Hf Hf O O O O Hf O Hf O Hf Hf O O Hf Hf Hf O O Hf O O Hf O Hf O O O O Hf O Hf O O O O O Sn O Al Al O O Al O O O O O O O Al Sn O Al O Al", "tags": "011100011011011010010101011011011011110001000101111110110001100010011101221111111222212112211211212112111122122121222221122211212222211122112121111111111111111111111", "positions_angstrom": [[1.367, 3.552, 9.075], [1.802, 3.99, 11.839], [6.903, 4.82, 9.574], [7.69, 4.708, 13.075], [2.68, 0.043, 7.28], [1.785, 3.06, 7.579], [7.221, 2.867, 5.964], [3.402, 0.299, 12.016], [8.808, 10.168, 10.938], [1.906, 1.447, 7.512], [6.942, 8.248, 11.116], [4.603, 9.828, 11.621], [5.672, 4.278, 8.667], [10.185, 6.31, 18.072], [5.178, 9.088, 13.046], [3.459, 10.0, 8.626], [4.404, 6.443, 12.355], [0.466, 3.497, 6.654], [2.461, 7.602, 8.606], [4.622, 5.191, 11.34], [6.526, 1.433, 5.563], [0.268, 9.839, 13.659], [8.234, 2.994, 7.316], [7.276, 9.735, 10.611], [9.153, 5.465, 6.586], [5.491, 10.098, 14.381], [8.223, 1.274, 13.84], [6.089, 9.77, 6.797], [5.932, 0.09, 11.066], [2.923, 0.845, 13.48], [8.081, 5.749, 8.904], [10.123, 9.194, 10.773], [6.736, 0.512, 13.965], [5.876, 3.805, 6.177], [3.476, 3.134, 18.356], [9.504, 7.687, 10.91], [6.039, 5.722, 10.667], [1.934, 4.518, 10.288], [10.291, 7.312, 7.899], [7.688, 7.738, 7.374], [4.943, 3.433, 7.488], [8.191, 2.252, 15.108], [8.811, 6.591, 7.707], [9.366, 3.856, 6.434], [3.839, 0.305, 6.132], [3.972, 8.623, 10.75], [5.399, 0.698, 6.529], [3.528, 4.893, 10.19], [9.668, 4.321, 11.501], [7.474, 7.183, 13.968], [1.54, 5.332, 16.237], [1.527, 4.498, 13.392], [8.249, 3.686, 11.951], [5.242, 8.067, 8.587], [7.444, 3.636, 10.52], [9.234, 8.502, 16.688], [3.756, 8.474, 9.158], [8.5, 3.417, 5.044], [6.584, 8.789, 7.964], [3.096, 2.42, 13.437], [0.622, 3.585, 14.311], [1.533, 9.385, 6.984], [3.312, 3.668, 7.277], [7.314, 9.8, 9.013], [0.912, 6.012, 13.24], [0.505, 9.265, 9.376], [5.182, 1.82, 7.719], [3.338, 2.003, 17.182], [8.282, 2.156, 12.481], [4.184, 3.563, 13.725], [1.046, 8.33, 8.162], [0.526, 9.494, 12.065], [8.749, 9.452, 22.324], [5.251, 0.387, 23.851], [2.636, 7.568, 15.753], [1.062, -0.159, 18.494], [1.867, 9.318, 20.238], [3.644, 5.062, 19.342], [10.333, 0.575, 17.244], [4.21, 8.741, 17.817], [10.611, 7.536, 19.585], [10.496, 5.32, 22.042], [1.744, 4.201, 22.328], [3.499, 0.064, 22.039], [3.497, 5.311, 22.033], [0.341, 8.532, 14.544], [10.499, 0.069, 22.031], [2.192, 6.56, 19.648], [0.406, 7.37, 16.213], [6.999, 6.787, 23.424], [1.747, 0.386, 23.852], [1.241, 8.404, 17.876], [5.459, -0.102, 18.255], [1.744, 2.828, 23.802], [4.945, 6.659, 15.522], [10.022, 3.578, 17.198], [5.244, 2.829, 23.806], [6.613, 2.58, 16.231], [3.496, 2.785, 21.846], [7.08, 0.792, 17.262], [6.984, 2.616, 19.743], [8.746, 5.64, 23.858], [4.171, 5.325, 17.349], [1.042, 1.576, 19.748], [6.955, 6.306, 18.003], [8.828, 3.835, 20.178], [10.497, 8.043, 21.845], [6.998, 8.041, 21.841], [6.831, 7.472, 19.675], [10.498, 6.79, 23.43], [5.248, 5.638, 23.847], [4.878, 6.654, 19.792], [10.499, 2.793, 21.844], [8.697, 7.085, 20.072], [3.499, 6.784, 23.42], [3.498, 8.037, 21.837], [10.5, 1.536, 23.426], [7.0, 0.068, 22.034], [6.999, 1.534, 23.429], [3.03, 2.093, 19.989], [5.581, 9.259, 15.719], [8.749, 0.386, 23.852], [1.748, 9.451, 22.323], [3.498, 1.534, 23.43], [8.782, 5.042, 17.451], [8.563, 1.36, 19.684], [8.748, 8.081, 23.797], [3.457, 8.151, 19.66], [5.247, 8.079, 23.795], [8.75, 2.828, 23.799], [5.248, 4.196, 22.327], [6.999, 5.316, 22.036], [8.748, 4.203, 22.329], [2.13, 3.917, 20.253], [3.085, 4.779, 14.148], [9.851, 9.442, 19.347], [1.75, 8.08, 23.796], [5.249, 9.45, 22.323], [5.099, 9.303, 20.193], [8.704, 10.028, 17.695], [1.75, 5.639, 23.853], [2.186, 2.464, 16.222], [6.993, 2.789, 21.848], [7.044, 9.139, 18.634], [5.192, 4.008, 20.24], [6.18, 7.235, 12.584], [1.119, 5.894, 10.152], [0.863, 3.676, 16.071], [7.986, 5.607, 14.562], [1.485, 0.384, 13.953], [7.115, 3.505, 17.952], [5.825, 5.765, 16.774], [5.216, 3.295, 14.877], [4.056, 0.319, 14.503], [9.357, 5.878, 15.635], [2.998, 0.706, 18.214], [5.307, 1.398, 19.596], [4.858, 3.898, 12.283], [4.824, 1.526, 16.772], [9.954, 2.392, 20.09], [10.363, 6.131, 11.604], [9.362, 0.146, 13.844], [4.227, 8.184, 16.141], [7.066, 4.81, 15.884], [3.172, 5.847, 15.803]]}, "run_times": ["melt and quench of 2 cells with the learned potential PET-MAD, 64 runs (165 atoms): 2,051 to 6,573 s each on 4 vCPUs (AMD EPYC, Intel Xeon).", "r²SCAN relaxation, 127 runs (165 atoms): 98 to 1,062 s each on 16 vCPUs (AMD EPYC, Intel Xeon).", "HSE06 single point, 3 runs (165 atoms): 389 to 684 s each on 16 vCPUs (AMD EPYC)."]}